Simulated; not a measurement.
{"formula": "CsRb2NpCl6", "space_group": "P2_1/c", "property": "magnetic ordering temperature, exchange couplings and magnons", "method": {"name": "r²SCAN+U (U = 1 eV on Np) fit to collinear orders' energies, with a classical Monte Carlo", "program": "The DFT code and UppASD 6.0.2", "known_error": "Our tests had too few crystals with such spins to give its error."}, "notes": ["These values belong to the calculated collinear order, which may well not be the real one, and another order would have others.", "The couplings are from the energies of collinear orders, with the relaxed crystal held. 13 runs were made, in cells of up to 40 atoms. The k-meshes have 8 to 12 points.", "The remaining notes are on the crystal's structure and ground state.", "The ground state's moments on neptunium are the spins alone, without the orbital moments that spin–orbit coupling brings. The real moments on neptunium, and their order, may be quite different, or they may vanish.", "r²SCAN+U can choose the wrong magnetic order, or give one to a crystal that really has none."], "caution": "Some of these results are doubtful; see the notes after them.", "structure": {"cell": {"a": 7.85, "b": 8.565, "c": 13.992, "beta": 127.72}, "sites": [["Cs", "2a", 0, 0, 0], ["Rb", "4e", 0.2658, 0.0722, 0.7364], ["Np", "2d", 0.5, 0, 0.5], ["Cl", "4e", 0.1302, 0.0858, 0.2776], ["Cl", "4e", 0.2697, 0.6687, 0.053], ["Cl", "4e", 0.4416, 0.2374, 0.0938]], "relaxed_in": "r²SCAN+U (U = 1 eV on Np)", "starting_structure": "a calculated one from the Alexandria database"}, "values": {"curie_temperature_K": null}, "ground_state": {"method": "r²SCAN+U", "program": "dft", "energy_above_hull_meV_per_atom": 31, "magnetic_order": "ferromagnetic", "kind_of_order_is_decided_in_this_method": false}, "notes_on_the_results": {"notes": ["The fit is too poor for any of the figures below to be given as a value. Such a misfit comes from couplings of more than two spins, from orbitals that are filled differently in different orders, or from longer couplings than could be fitted.", "They are fitted to E = −Σ J e·e over pairs of unit vectors, so a positive J favours parallel spins. There are 4 couplings, out to 8.6 Å, which take in those of longer bonds. Of the couplings, 3 are too small to tell from none, and taken as none. The fit misses the energies by 0.00 meV per spin, where those energies span 0.01 meV per spin. The spins are Np 4.0 μB, by the orders' net moments. Spin–orbit coupling is left out, and the functional describes the f moments of Np badly, so what follows may be far from the truth.", "No coupling reaches 0.01 meV, so its spins are as good as free, and there are no values.", "The remaining notes are on the crystal's structure and ground state.", "The magnetic order is undecided, since the lowest states are too close to rank with confidence. The spins lie 7.8 Å or more apart and hardly couple, so they would be paramagnetic at all but the lowest temperatures."]}, "run_times": {"this_property": ["r²SCAN+U single point, 12 runs (spin-polarised): from 35 s (20 atoms, 12 k-points) to 1.9 min (40 atoms, 8 k-points) on 16 vCPUs (Intel Xeon), summing to 14 min.", "r²SCAN+U single point (20 atoms, 12 k-points, spin-polarised): 64 s on 4 vCPUs (Intel Xeon).", "Together these used 3.8 vCPU-hours."]}}